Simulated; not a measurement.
{"formula": "GdIr3B2", "space_group": "P6/mmm", "property": "orbital make-up of the electronic states", "method": {"name": "r²SCAN, with Löwdin's projections of the states", "program": "our DFT code", "known_error": "In our tests on 61 crystals, our DFT code and VASP agreed within 0.05 eV on a centre and 1 point on a share nine times in ten, but another choice of orbitals often changes a share by 10 to 60% of itself, and typically moves a centre by 0.1 eV, or by 0.3 for an early metal's d and 0.7 for a metal's p."}, "notes": ["Our DFT code projects the states on free atoms' orbitals, made orthogonal by Löwdin's method, and our own script averages over energy, so counts and shares are approximate.", "A shell's centre is the mean energy of the middle 80% of its filled states, over all its element's atoms, and its marks are the means around their 10% and 90% points. Its count includes its share of the bonds, so a formally empty shell has one too.", "r²SCAN puts Gd's filled 4f states about 3 eV too high, and its empty ones too low.", "Energies are from the Fermi level, and states are counted down to −12 eV, or −17 for Gd 5d and B 2p. A shell may have gaps between its marks, so its centre is a mean and needn't be a level. Weight in a distant band can pull a mark far out, and the centre too.", "Densities of states are of both spins, and are converged to about 5%, except beside narrow peaks and in dips. Those at the Fermi level are averaged over about 0.1 eV, so beside a steep edge they take in its tail.", "The rest of the states lies in shells that aren't named, such as most elements' outer s, or in no orbital, as between the atoms. Most metals' empty p shells aren't projected on, so their neighbours' counts and shares take in part of that weight.", "The d shell of Gd is wide enough to take in part of the neighbours' states, so its weight in the filled states and at the Fermi level can be too high.", "These states are calculated without spin–orbit coupling, which would split Gd 4f and Ir 5d.", "The remaining notes are on the crystal's structure and ground state.", "r²SCAN can choose the wrong magnetic order in a metal."], "caution": "The crystal's structure or ground state is in some doubt; see the notes after the results.", "values": {"filled_shells": {"Gd 5d": {"electrons_per_atom": 2.2, "centre_eV": -3.22, "lower_mark_eV": -7.4, "upper_mark_eV": -0.6}, "Gd 4f": {"electrons_per_atom": 7.1, "centre_eV": -5.23, "lower_mark_eV": -5.4, "upper_mark_eV": -5.0}, "Ir 5d": {"electrons_per_atom": 7.8, "centre_eV": -4.08, "lower_mark_eV": -7.3, "upper_mark_eV": -1.8}, "B 2p": {"electrons_per_atom": 2.5, "centre_eV": -5.52, "lower_mark_eV": -8.4, "upper_mark_eV": -2.0}}, "states_at_the_fermi_level_per_eV_per_atom": 0.14, "mean_states_per_eV_per_atom_in_ranges_from_the_fermi_level": {"−1.5 to 0 eV": 0.28, "−0.3 to 0 eV": 0.17, "0 to 0.3 eV": 0.22, "0 to 1.5 eV": 0.48}, "shares_at_the_fermi_level_percent": {"Ir 5d": 49, "Gd 5d": 25, "B 2p": 12, "Gd 4f": 2, "the rest": 12}, "states_at_the_fermi_level_per_eV_per_atom_of_its_element": {"Gd 5d": 0.21, "Gd 4f": 0.018, "Ir 5d": 0.14, "B 2p": 0.052}}, "structure": {"cell": {"a": 5.612, "c": 2.945}, "sites": [["Gd", "1a", 0, 0, 0], ["Ir", "3g", 0.5, 0, 0.5], ["B", "2c", "1/3", "2/3", 0]], "relaxed_in": "r²SCAN", "starting_structure": "a calculated one from the Materials Project"}, "ground_state": {"method": "r²SCAN", "program": "our DFT code", "energy_above_hull_meV_per_atom": 10, "magnetic_order": "ferromagnetic", "kind_of_order_is_decided_in_this_method": false}, "notes_on_the_results": {"notes": ["Within 1.5 eV of the Fermi level the density of states, per eV and atom and averaged over about 0.1 eV, is highest (1.10) at the upper end of that range. Within 1.5 eV of the Fermi level it is lowest (0.14) at the Fermi level.", "The remaining notes are on the crystal's structure and ground state.", "The magnetic order is undecided, since the lowest states are too close to rank with confidence."]}, "run_times": {"this_property": ["Our DFT code, r²SCAN single point with density of states (6 atoms, 588 k-points, 4,312-point k-mesh for the density of states, spin-polarised): 19 s on 16 vCPUs (AMD EPYC)."]}}